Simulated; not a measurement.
{"formula": "K2Mg(H2P2O7)2·2H2O", "space_group": "P-1", "property": "lattice thermal conductivity", "of": {"temperature_K": 300}, "method": {"name": "the phonons' Boltzmann equation with three-phonon, four-phonon and isotope scattering, and wave-like tunnelling between branches, on forces from r²SCAN", "program": "The DFT code, and phono3py 4.13, with our own scripts for the force constants, the four-phonon rates and the isotopes' scattering", "known_error": "In our test of r²SCAN near 300 K on 7 crystals with such strongly damped phonons, it was typically a factor of 1.4 from the measured value, and mostly too low. None of those was a metal or a magnet, or held hydrogen. Our first tests had four-phonon rates from the quartic constants alone. With this record's method, on r²SCAN's or r²SCAN+rVV10's forces from the DFT code, 68 crystals' conductivities near 300 K lay a median of 12% above their measured values, and missed them by a factor of 1.3 on average. Most of those have no molecular ion."}, "notes": ["The conductivity is a mean over directions, for the perfect lattice as it is at 0 K, whether or not that survives to this temperature.", "The force constants were fitted to the forces in 142 randomly displaced supercells, with Born charges found by perturbation theory with r²SCAN.", "The strongest bonds set the cubic forces' share, which says little of a loosely held atom.", "The carriers' medians are weighted by the heat that each mode carries, and that of the free path needn't be the product of the other two. These medians follow whichever modes still carry the heat, so more scattering can raise them.", "Branches are counted from the lowest at each wavevector.", "The phonons' mesh has 175 wavevectors, and a listed mode's share of the heat is that of all its equivalent wavevectors together. The modes nearest Γ also stand for the longer waves that the mesh misses, so their shares, and those of the lowest frequencies, depend on the mesh.", "Tunnelling between branches is in the conductivity, and is left out of the shares of the heat and of the medians.", "Hydrogen's zero-point motion is large, and its effect on the force constants is left out. In our test, r²SCAN gave LiH 1.5 times its measured conductivity, and NaH 3 times a pressed pellet's.", "An element's sites are numbered in the order in which the structure lists them.", "Wavevectors q are in the reciprocal axes of the conventional cell.", "The remaining notes are on the crystal's structure and ground state.", "The gap in r²SCAN is typically 20 to 30% too narrow, by our tests."], "caution": "Some of these results are doubtful; see the notes after them.", "structure": {"cell": {"a": 6.829, "b": 7.374, "c": 7.58, "alpha": 80.6, "beta": 72.13, "gamma": 82.76}, "sites": [["K", "2i", 0.3832, 0.7593, 0.2063], ["Mg", "1a", 0, 0, 0], ["H", "2i", 0.118, 0.3119, 0.782], ["H", "2i", 0.1298, 0.1748, 0.6406], ["H", "2i", 0.2552, 0.4499, 0.0288], ["H", "2i", 0.4463, 0.2259, 0.4248], ["P", "2i", 0.1772, 0.2237, 0.2532], ["P", "2i", 0.2514, 0.6845, 0.7413], ["O", "2i", 0.056, 0.2047, 0.7668], ["O", "2i", 0.0642, 0.7269, 0.6483], ["O", "2i", 0.2005, 0.1032, 0.1053], ["O", "2i", 0.2372, 0.8215, 0.8712], ["O", "2i", 0.2477, 0.4852, 0.83], ["O", "2i", 0.2644, 0.1432, 0.4108], ["O", "2i", 0.2707, 0.4125, 0.1609], ["O", "2i", 0.4365, 0.7101, 0.5601]], "relaxed_in": "r²SCAN", "starting_structure": "a measured one from the Crystallography Open Database"}, "values": {"conductivity_W_per_m_K": 1.3, "conductivity_by_axis_W_per_m_K": {"a": 1.5, "b": 1.3, "c": 1.5}, "principal_conductivities_W_per_m_K": [1.1, 1.1, 1.8], "isotopically_pure_conductivity_W_per_m_K": 1.3, "conductivity_in_100_nm_grains_W_per_m_K": 1.2, "conductivity_by_axis_within_one_100_nm_grain_W_per_m_K": {"a": 1.4, "b": 1.2, "c": 1.4}, "frequency_below_which_heat_is_carried_in_100_nm_grains_cm-1": {"50%": 49, "90%": 239}, "percent_of_heat_by_the_lowest_three_branches_in_100_nm_grains": 64, "lattice_thermal_diffusivity_mm2_per_s": 0.68, "isochoric_heat_capacity_MJ_per_m3_K": 1.97, "heat_carriers": {"median_free_path_nm": 8.5, "median_speed_km_per_s": 2.1, "median_lifetime_ps": 3.6, "percent_of_heat_capacity_that_carries_half_the_heat": 1.1}, "frequency_below_which_heat_is_carried_cm-1": {"50%": 46, "90%": 217}, "percent_of_heat_by_frequency_cm-1": {"0 to 50": 56, "50 to 100": 23, "100 to 150": 6, "150 to 200": 3, "200 to 250": 3, "250 to 300": 1, "300 to 350": 2, "350 to 400": 1, "over 400": 5}, "percent_of_heat_by_branch": {"1": 21, "2": 31, "3": 16, "4": 2, "5": 2, "6": 2, "7 to 93": 25}, "modes_that_carry_the_most_heat": [{"branch": 3, "at": "q = (1/7, 0, 0)", "equivalent_wavevectors": 2, "frequency_cm-1": 35, "speed_km_per_s": 4.6, "lifetime_ps": 8.0, "percent_of_heat": 3.8}, {"branch": 2, "at": "q = (0, 1/5, 0)", "equivalent_wavevectors": 2, "frequency_cm-1": 21, "speed_km_per_s": 2.3, "lifetime_ps": 17, "percent_of_heat": 2.8}, {"branch": 2, "at": "q = (1/7, 0, 0)", "equivalent_wavevectors": 2, "frequency_cm-1": 18, "speed_km_per_s": 2.9, "lifetime_ps": 12, "percent_of_heat": 2.4}, {"branch": 2, "at": "q = (1/7, 0, 1/5)", "equivalent_wavevectors": 2, "frequency_cm-1": 34, "speed_km_per_s": 3.4, "lifetime_ps": 7.3, "percent_of_heat": 2.3}, {"branch": 2, "at": "q = (0, 0, 1/5)", "equivalent_wavevectors": 2, "frequency_cm-1": 21, "speed_km_per_s": 1.9, "lifetime_ps": 19, "percent_of_heat": 2.0}, {"branch": 1, "at": "q = (0, 0, 1/5)", "equivalent_wavevectors": 2, "frequency_cm-1": 15, "speed_km_per_s": 1.7, "lifetime_ps": 22, "percent_of_heat": 1.9}, {"branch": 2, "at": "q = (1/7, 1/5, 1/5)", "equivalent_wavevectors": 2, "frequency_cm-1": 40, "speed_km_per_s": 3.0, "lifetime_ps": 7.4, "percent_of_heat": 1.9}, {"branch": 3, "at": "q = (0, 0, 1/5)", "equivalent_wavevectors": 2, "frequency_cm-1": 43, "speed_km_per_s": 3.8, "lifetime_ps": 4.1, "percent_of_heat": 1.8}], "heat_capacity_weighted_anharmonic_linewidth_percent_of_frequency": 4.0, "cubic_forces_at_classical_thermal_displacements_percent_of_harmonic": 16, "four_phonon_percent_of_heat_carrying_phonons_scattering": 11, "tunnelling_percent_of_conductivity": 37}, "ground_state": {"method": "r²SCAN", "program": "dft", "energy_above_hull_meV_per_atom": 0, "magnetic_order": "none"}, "notes_on_the_results": {"notes": ["The isotopes' scattering is by Tamura's formula, with each atom's density of modes from our own sum over 10,752 wavevectors, in place of phono3py's widths.", "The four-phonon rates are our own sum of the golden rule. Beside the quartic constants, their amplitude has the cubic ones in second order, which cancel much of the quartic term where stiff bonds swing.", "Resonances, which the three-phonon rates already count, are subtracted from the four-phonon ones, and a rate that then falls below zero is set to zero.", "The direction of the lowest principal value lies 32° from the normal to a and b.", "The mean conductivity may not be converged, since in the relaxation-time approximation it changes by 10% between a coarser mesh of phonons and this one.", "The value along c is rough, since in the relaxation-time approximation it changes by 26% between a coarser mesh of phonons and this one.", "The conductivity would be 8% higher without four-phonon scattering, and unchanged in the relaxation-time approximation.", "Our own correction for the longest sound waves, which phono3py's mesh samples poorly, gives 10% of the conductivity.", "The grains' walls are taken to scatter every phonon. The conductivity in grains includes 0.50 W/(m K) of tunnelling, which was calculated again with the walls' scattering added to the modes' widths. The values by axis within one grain include tunnelling.", "Tunnelling isn't calculated again for the mean values without four-phonon scattering and with one isotope of each element, but is held at 0.50 W/(m K).", "By the fitted force constants, the lowest optical mode at Γ is 54 cm⁻¹, with 66% of its kinetic energy on O (12% on O6 and 10% on O7) and 30% on P (17% on P1 and 13% on P2); and the lowest mode of the waves that double the cell, at q = (0, 0, 1/2), is 28 cm⁻¹, moving the atoms mostly along a, with 51% of its kinetic energy on O, 25% on P (13% on P1 and 12% on P2) and 18% on K. Under 40 cm⁻¹ the fit can be off by tens of cm⁻¹, and can hide a weak instability. A mode can be low because its atoms are heavy, so these shares needn't show which atom is held most loosely.", "At 300 K its phonons are strongly damped. Heat then also shifts their frequencies, which is left out, and can change the value by a third or more.", "A separate calculation of its harmonic spectrum, by frozen waves, found no imaginary mode at its own wavevectors."]}, "run_times": {"this_property": ["Drawing of randomly displaced supercells: 7 s on 4 vCPUs (AMD EPYC).", "r²SCAN single point, 144 runs: from 6 s (93 atoms, 4 k-points) to 26 s (155 atoms, 2×2×2 k-mesh) on 16 vCPUs (AMD EPYC), summing to 30 min.", "r²SCAN single point, 2 runs (93 atoms, 2 k-points): 14 to 16 s each on 4 vCPUs (AMD EPYC).", "r²SCAN DFPT permittivity and Born charges with their ground state (31 atoms, 36 k-points, further k-points of its own for the field's response): 19 s on 16 vCPUs (AMD EPYC).", "phono3py and our own script, phonon Boltzmann transport with three-phonon scattering and randomly sampled four-phonon processes, after a fit of force constants to given forces (31 atoms, 175 three-phonon q-points): 40 min on 60 vCPUs (AMD EPYC).", "Together these used 48 vCPU-hours."]}}